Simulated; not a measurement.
{"material": "amorphous SiO₂/largely crystalline HfO₂ with an oxide layer of 50% Sc and 50% Ta, at 10.9×10¹⁴ cations/cm²", "family": "thinner and thicker dipole layers between amorphous silica and largely crystalline hafnia", "design": {"dopant": "Ta", "codopant": "Sc", "share": 50, "cations": 12}, "added_cations_1e14_per_cm2": {"Sc": 5.44, "Ta": 5.44}, "method": "Learned potentials made this structure. NEP89 quenched the two films, and PET-MAD relaxed them, and then, with every mass set to 25 u, melted the middle of the stack at 5000 K, held it at 3200 K for 4.5 ps, cooled it to 1400 K in 9 ps and then to 100 K, and relaxed it. r²SCAN at 500 eV (PAW, Γ point, dipole correction) then relaxed it for up to 12 steps, towards 0.12 eV/Å. Atoms tagged 0 stayed where the potentials put them, and those tagged 2 moved as one body. The undoped stacks' and crystalline oxides' values were calculated beforehand in the DFT code, with the same PAW files. A threshold shift is the vacuum step of a blank, which is the same stack with a layer of HfO₂, less this stack's. The blank's layer has as many cations as this one. What HSE06 adds to the blank is taken from a blank with eight. No cell was tested for whether bonds still join the silica to the hafnia.", "check_against_measurements": "At this dose the method failed its check. With La, Al and Y, mean shifts from the blank were 0.37 V off, where predicting no shift gives 0.29, though the three came out in the measured order. From the stack with no layer, which wasn't the check's zero, they were 0.20 V off. The measured values were interpolated or scaled from other doses, and the other elements and quantities are unchecked at this one. Measured with Sc alone, in other stacks: −0.05 V for a whole film of its oxide, with fixed charge taken out (Adachi et al., ECS Transactions 11(4), 157, 2007). Measured with Ta alone, in other stacks: about +0.1 V from a cap of unknown dose (Sato et al., VLSI Symposium 2008).", "limits": "There is no silicon channel, gate metal or fixed charge, and the layer was put at the interface by hand. The potentials have no explicit long-range electrostatics. PET-MAD's energies favour large dipoles more than r²SCAN's do, so it probably exaggerates differences between layers. The slab's free faces can set its gap. The melt's height is fixed by an assumed volume for each oxide, which the added thickness mostly repeats.", "note": "This is one small glass. Its step scatters from glass to glass by 0.6 to 1.2 V, depending on the layer, so only the mean of many is a prediction. A state's shares are as the DFT code divides it among the atoms, and another division would give other shares.", "zero_of_the_shifts": "The blank only adds HfO₂ to HfO₂, which should shift nothing, yet its vacuum step lies 0.41 ± 0.05 V from that of the stack with no layer, for an unknown cause. So the zero of these shifts is unsure by about that much, and those from the blank were mostly more negative than the measured ones. This layer's mean shift is negative from the blank and positive from the stack with no layer, so the calculation doesn't show which way it moves a threshold.", "threshold_shift_of_all_cells_V": {"mean": -0.111, "standard_error": 0.075, "cells": 128, "mean_from_the_stack_with_no_layer": 0.299}, "r2SCAN": {"vacuum_step_hafnia_less_silica_eV": -1.163, "slab_gap_eV": 3.884, "highest_filled_state_shares": {"O": 0.95, "Si": 0.0, "Hf": 0.05, "Sc": 0.0, "Ta": 0.0}, "lowest_empty_state_shares": {"O": 0.36, "Si": 0.01, "Hf": 0.1, "Sc": 0.17, "Ta": 0.35}, "threshold_shift_V": -0.676, "largest_force_left_eV_per_angstrom": 0.088, "dopants": {"Sc": {"effective_coordination_number": 5.2, "oxygen_bond_angstrom": 2.098, "share_of_its_oxygens_on_Si": 0.3, "share_of_its_oxygens_on_Hf": 0.59}, "Ta": {"effective_coordination_number": 5.0, "oxygen_bond_angstrom": 1.931, "share_of_its_oxygens_on_Si": 0.28, "share_of_its_oxygens_on_Hf": 0.52}}, "Si_O_Si_bridges": 39, "oxygens_on_one_Si": 18, "O_O_bonds": 0}, "structure_from_the_learned_potentials": {"cell_angstrom": [10.5, 10.5, 31.0], "elements": "O O O O O Si Si O O O O O O O Si O O Si O O O Si Si Si Si O O Si O O O Si O Si O O O O O O O Si O O O Si O Si O O Si Si O O Si O Si O O Si Si O O O Si O Si O O Si O Si O O O O Hf Hf O Hf Hf O O O O O O O O Hf O O Hf Hf O Hf O Hf Hf O O O Hf O Hf Hf O Hf O Hf O O O O Hf O Hf Hf O Hf O Hf O Hf O O O O O O O O O O O O O O O Hf Hf Hf O O O O Sc O O O O O O O Ta Sc O O O O O O Ta Ta O Sc Ta O O O Ta O O Sc O Sc Sc Ta O O", "tags": "000100001100000111100001011101001111100100100110101111101101001110011110211212212211111222212122211111211222112122121222111211122212112221212112111111111111111111111111111111111111", "positions_angstrom": [[8.595, 2.858, 5.443], [7.49, 2.323, 7.753], [4.572, 2.184, 8.038], [6.135, 8.548, 12.822], [8.938, 7.068, 8.695], [7.246, 3.088, 6.344], [4.482, 1.883, 6.448], [7.182, 4.684, 6.627], [9.895, 4.703, 12.074], [5.764, 2.744, 10.262], [0.291, 10.341, 8.108], [3.583, 8.041, 5.991], [9.866, 8.601, 6.402], [5.073, 6.066, 6.555], [10.054, 2.414, 6.045], [1.201, 6.451, 14.514], [0.734, 2.901, 10.962], [4.487, 1.988, 9.633], [4.095, 0.447, 9.933], [5.875, 2.416, 5.764], [7.478, 7.368, 6.593], [3.532, 6.531, 6.595], [8.811, 2.454, 8.675], [6.086, 9.065, 11.271], [6.568, 6.095, 7.13], [9.036, 3.72, 9.725], [2.091, 9.043, 10.61], [2.224, 2.664, 11.545], [2.935, 6.519, 8.116], [3.48, 5.253, 10.181], [10.207, 0.818, 5.707], [3.209, 9.513, 6.579], [5.153, 4.866, 12.295], [7.245, 3.174, 16.23], [0.735, 9.814, 12.755], [2.256, 1.408, 12.554], [8.948, 1.133, 9.58], [2.65, 5.409, 5.782], [6.499, 6.269, 8.751], [3.132, 2.647, 10.238], [4.184, 0.282, 6.203], [2.167, 3.931, 6.323], [0.878, 5.306, 9.833], [8.343, 9.506, 8.22], [10.048, 2.59, 7.655], [7.652, 6.86, 9.762], [6.401, 0.186, 11.427], [9.527, 10.202, 9.117], [7.739, 5.767, 10.911], [0.786, 3.398, 5.619], [3.646, 5.209, 11.776], [1.106, 0.692, 13.479], [10.006, 9.409, 10.425], [4.686, 8.652, 10.521], [2.741, 6.594, 14.047], [2.064, 4.099, 7.957], [3.456, 9.468, 9.793], [1.655, 0.414, 14.994], [1.741, 9.798, 5.983], [10.377, 4.239, 10.578], [8.673, 8.107, 7.425], [3.147, 9.31, 8.181], [3.0, 6.538, 12.436], [6.064, 7.448, 15.503], [0.662, 8.874, 11.434], [3.262, 2.797, 5.918], [2.335, 5.307, 9.028], [7.234, 8.294, 10.421], [7.476, 0.256, 13.727], [6.783, 1.269, 12.612], [0.129, 4.18, 14.492], [0.245, 10.005, 6.518], [3.917, 2.689, 25.49], [8.101, 1.399, 19.315], [5.585, 2.178, 13.226], [1.476, 2.688, 25.551], [6.984, 0.688, 20.913], [2.625, 4.438, 25.125], [9.125, 7.937, 23.536], [3.227, 1.564, 21.579], [0.037, 6.187, 24.026], [9.166, 9.693, 25.487], [4.528, 5.538, 19.195], [0.171, 9.432, 21.761], [6.385, 1.865, 16.741], [2.605, 10.424, 20.552], [3.406, 2.613, 19.763], [9.165, 2.692, 25.489], [6.724, 2.69, 25.544], [2.624, 0.938, 25.124], [6.405, 0.94, 23.726], [6.382, 4.369, 20.223], [7.871, 4.439, 25.118], [2.698, 6.283, 18.719], [1.476, 9.686, 25.549], [0.038, 2.689, 24.02], [9.128, 0.946, 23.533], [9.882, 6.368, 13.562], [0.737, 4.395, 21.231], [6.151, 10.474, 18.945], [2.408, 8.232, 19.381], [9.146, 1.147, 17.107], [2.624, 7.936, 25.126], [5.344, 8.003, 19.724], [9.693, 7.361, 17.662], [5.287, 6.19, 24.016], [6.401, 4.44, 23.727], [7.872, 7.939, 25.118], [9.327, 4.029, 20.502], [4.337, 9.586, 19.485], [3.877, 0.94, 23.539], [10.443, 6.188, 21.925], [6.725, 6.19, 25.542], [3.918, 9.692, 25.496], [9.061, 7.919, 21.462], [3.876, 7.944, 23.539], [4.384, 4.576, 21.038], [7.874, 0.94, 25.116], [1.153, 0.939, 23.735], [0.04, 9.687, 24.02], [2.4, 5.261, 20.557], [7.753, 4.275, 21.651], [4.808, 2.775, 21.936], [5.287, 2.689, 24.017], [8.398, 7.767, 14.273], [7.5, 2.381, 21.838], [0.814, 3.167, 19.53], [1.151, 4.44, 23.739], [1.478, 6.187, 25.557], [3.92, 6.19, 25.493], [5.013, 0.147, 21.189], [6.726, 9.69, 25.544], [0.479, 3.045, 17.11], [8.222, 5.078, 13.904], [9.122, 4.446, 23.534], [3.874, 4.444, 23.536], [9.166, 6.189, 25.498], [5.252, 6.031, 21.916], [1.153, 7.934, 23.738], [6.417, 6.366, 19.496], [5.286, 9.691, 24.021], [4.707, 3.752, 14.246], [7.667, 6.759, 17.915], [6.403, 7.941, 23.727], [3.619, 5.397, 14.678], [1.583, 2.719, 21.998], [6.788, 4.073, 11.275], [7.802, 6.455, 20.979], [2.817, 3.92, 12.438], [10.455, 8.957, 16.903], [10.315, 1.678, 13.512], [7.873, 9.51, 21.341], [8.188, 2.663, 15.012], [10.025, 8.079, 19.63], [4.423, 8.257, 16.033], [0.467, 0.339, 16.871], [5.135, 9.891, 15.047], [9.562, 6.146, 15.984], [0.137, 7.461, 12.049], [7.48, 9.565, 16.419], [3.221, 8.055, 14.604], [3.747, 2.556, 15.374], [0.98, 9.431, 20.058], [9.274, 3.283, 13.614], [2.62, 4.482, 17.493], [3.58, 0.717, 15.785], [7.411, 0.525, 17.59], [2.413, 1.16, 17.428], [0.385, 0.262, 18.98], [8.103, 3.869, 17.387], [6.976, 9.083, 14.465], [7.872, 2.503, 12.222], [4.07, 9.638, 17.357], [7.573, 6.029, 15.639], [6.21, 4.282, 15.587], [0.81, 4.879, 16.262], [9.431, 2.828, 18.597], [2.177, 2.844, 18.272], [0.738, 6.128, 18.006], [3.658, 6.996, 17.132]]}, "structure_after_r2SCAN": {"cell_angstrom": [10.5, 10.5, 31.0], "elements": "O O O O O Si Si O O O O O O O Si O O Si O O O Si Si Si Si O O Si O O O Si O Si O O O O O O O Si O O O Si O Si O O Si Si O O Si O Si O O Si Si O O O Si O Si O O Si O Si O O O O Hf Hf O Hf Hf O O O O O O O O Hf O O Hf Hf O Hf O Hf Hf O O O Hf O Hf Hf O Hf O Hf O O O O Hf O Hf Hf O Hf O Hf O Hf O O O O O O O O O O O O O O O Hf Hf Hf O O O O Sc O O O O O O O Ta Sc O O O O O O Ta Ta O Sc Ta O O O Ta O O Sc O Sc Sc Ta O O", "tags": "000100001100000111100001011101001111100100100110101111101101001110011110211212212211111222212122211111211222112122121222111211122212112221212112111111111111111111111111111111111111", "positions_angstrom": [[8.595, 2.858, 5.443], [7.49, 2.323, 7.753], [4.572, 2.184, 8.038], [6.166, 8.479, 12.727], [8.938, 7.068, 8.695], [7.246, 3.088, 6.344], [4.482, 1.883, 6.448], [7.182, 4.684, 6.627], [9.905, 4.656, 11.976], [5.766, 2.712, 10.268], [0.291, 10.341, 8.108], [3.583, 8.041, 5.991], [9.866, 8.601, 6.402], [5.073, 6.066, 6.555], [10.054, 2.414, 6.045], [1.267, 6.326, 14.408], [0.71, 2.867, 10.805], [4.491, 1.973, 9.621], [4.066, 0.446, 9.946], [5.875, 2.416, 5.764], [7.478, 7.368, 6.593], [3.532, 6.531, 6.595], [8.811, 2.454, 8.675], [6.082, 9.05, 11.21], [6.568, 6.095, 7.13], [9.0, 3.752, 9.676], [2.094, 9.0, 10.568], [2.191, 2.647, 11.422], [2.935, 6.519, 8.116], [3.506, 5.214, 10.143], [10.207, 0.818, 5.707], [3.209, 9.513, 6.579], [5.148, 4.727, 12.266], [7.363, 3.056, 16.199], [0.743, 9.725, 12.71], [2.25, 1.337, 12.348], [8.959, 1.138, 9.585], [2.65, 5.409, 5.782], [6.499, 6.269, 8.751], [3.132, 2.669, 10.151], [4.184, 0.282, 6.203], [2.167, 3.931, 6.323], [0.871, 5.33, 9.798], [8.343, 9.506, 8.22], [10.048, 2.59, 7.655], [7.654, 6.872, 9.748], [6.356, 0.172, 11.379], [9.527, 10.202, 9.117], [7.745, 5.802, 10.915], [0.786, 3.398, 5.619], [3.656, 5.123, 11.738], [1.143, 0.641, 13.323], [10.0, 9.386, 10.408], [4.688, 8.634, 10.466], [2.793, 6.543, 13.952], [2.064, 4.099, 7.957], [3.452, 9.461, 9.78], [1.787, 0.42, 14.797], [1.741, 9.798, 5.983], [10.377, 4.231, 10.489], [8.673, 8.107, 7.425], [3.147, 9.31, 8.181], [3.057, 6.492, 12.349], [6.102, 7.353, 15.266], [0.671, 8.81, 11.377], [3.262, 2.797, 5.918], [2.335, 5.307, 9.028], [7.24, 8.322, 10.347], [7.55, 0.195, 13.621], [6.769, 1.219, 12.575], [0.138, 4.102, 14.321], [0.245, 10.005, 6.518], [3.944, 2.505, 25.091], [8.206, 1.091, 19.176], [5.588, 2.072, 13.298], [1.502, 2.504, 25.152], [6.971, 0.496, 20.773], [2.652, 4.253, 24.726], [9.152, 7.753, 23.137], [3.214, 1.407, 21.253], [0.063, 6.003, 23.627], [9.193, 9.508, 25.087], [4.568, 5.336, 18.824], [0.236, 9.294, 21.386], [6.461, 1.758, 16.64], [2.642, 10.33, 20.177], [3.466, 2.505, 19.44], [9.192, 2.508, 25.09], [6.751, 2.505, 25.144], [2.651, 0.753, 24.725], [6.432, 0.756, 23.326], [6.454, 4.155, 19.822], [7.898, 4.255, 24.718], [2.721, 6.174, 18.465], [1.502, 9.502, 25.15], [0.065, 2.505, 23.621], [9.154, 0.762, 23.134], [9.917, 6.263, 13.451], [0.816, 4.259, 20.893], [6.068, 10.499, 18.83], [2.404, 8.121, 19.103], [9.134, 1.006, 16.889], [2.651, 7.752, 24.727], [5.431, 7.804, 19.311], [9.75, 7.36, 17.307], [5.313, 6.006, 23.617], [6.427, 4.256, 23.327], [7.898, 7.754, 24.719], [9.426, 3.731, 20.256], [4.397, 9.39, 19.292], [3.904, 0.756, 23.14], [10.476, 6.04, 21.523], [6.751, 6.006, 25.143], [3.944, 9.508, 25.097], [9.101, 7.742, 21.072], [3.903, 7.759, 23.14], [4.458, 4.356, 20.637], [7.901, 0.756, 24.717], [1.18, 0.754, 23.336], [0.067, 9.503, 23.62], [2.5, 5.164, 20.292], [7.791, 4.118, 21.297], [4.871, 2.531, 21.536], [5.314, 2.505, 23.618], [8.463, 7.711, 14.107], [7.502, 2.259, 21.565], [0.981, 3.199, 19.131], [1.178, 4.256, 23.34], [1.504, 6.003, 25.158], [3.947, 6.006, 25.094], [5.064, -0.295, 21.111], [6.752, 9.506, 25.145], [0.62, 2.735, 16.79], [8.201, 4.964, 13.736], [9.149, 4.261, 23.135], [3.9, 4.259, 23.137], [9.193, 6.004, 25.098], [5.373, 5.806, 21.512], [1.18, 7.75, 23.338], [6.463, 6.143, 19.11], [5.313, 9.506, 23.621], [4.786, 3.701, 14.296], [7.727, 6.603, 17.55], [6.429, 7.756, 23.328], [3.727, 5.372, 14.568], [1.601, 2.533, 21.625], [6.815, 4.077, 11.222], [7.886, 6.268, 20.553], [2.728, 3.89, 12.356], [10.618, 8.943, 16.64], [10.336, 1.602, 13.379], [7.895, 9.309, 21.057], [8.235, 2.588, 14.91], [9.988, 8.079, 19.241], [4.487, 8.176, 15.853], [0.548, 0.38, 16.579], [5.24, 9.829, 14.898], [9.6, 6.068, 15.698], [0.185, 7.38, 11.957], [7.544, 9.37, 16.342], [3.227, 8.031, 14.468], [3.805, 2.559, 15.483], [0.981, 9.388, 19.677], [9.259, 3.198, 13.486], [2.593, 4.463, 17.153], [3.709, 0.629, 15.625], [7.448, 0.374, 17.479], [2.512, 0.959, 17.237], [0.391, 0.348, 18.734], [8.303, 3.66, 17.332], [7.057, 9.011, 14.339], [7.83, 2.448, 12.142], [4.162, 9.548, 17.161], [7.577, 5.956, 15.471], [6.312, 4.194, 15.6], [0.773, 4.763, 16.084], [9.608, 2.494, 18.463], [2.336, 2.745, 17.88], [0.748, 6.107, 17.736], [3.753, 6.914, 16.945]]}, "run_times": ["melt and quench of 2 cells with the learned potential PET-MAD, 64 runs (180 atoms): 2,666 to 7,675 s each on 4 vCPUs (AMD EPYC, Intel Xeon).", "r²SCAN relaxation, 128 runs (180 atoms): 144 to 955 s each on 16 vCPUs (AMD EPYC, Intel Xeon).", "HSE06 single point, 4 runs (180 atoms): 532 to 933 s each on 16 vCPUs (AMD EPYC)."]}